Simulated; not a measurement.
{"formula": "Ba2Ag2CoO2Se2", "space_group": "I4/mmm", "property": "surface energy and band edges", "of": {"face": "(0 0 1)", "termination": "half a plane of Ag, with Se at 1.80 Å beneath it as cut"}, "method": {"name": "r²SCAN on a slab", "program": "dft", "known_error": "Magnets with a gap are untested, and on ten faces of other crystals ionisation energies were on average 0.8 eV too low in r²SCAN and 0.4 eV off in HSE06, and up to 1.7 and 1.1 too low."}, "notes": ["The slab was started in the crystal's magnetic order, and no other was tried at the face.", "The moments are sizes, for each element's outermost atoms, however deep those lie. Each is within a sphere whose radius is about 0.4 of its atom's shortest bond, so a change in that bond at the face changes the value by that alone.", "The cut leaves half of one plane on each side, and a face that ends in a whole plane can have very different values.", "The cut breaks 22.7 Ag–Se (2.76 Å) bonds per nm², besides 11.3 Ag–Ag (2.97 Å) contacts, for the two new faces together.", "The slab's atoms weren't shaken in DFT, so any distortion that orders the orbitals at the face may have been missed. In our tests with a U on six faces whose ions have a choice of orbitals, shaking lowered two surface energies, by 12 and 23%.", "The slab is bare and stoichiometric. A learned potential (PET-OMat) chose its cut and starting positions, from which r²SCAN relaxed it, with its middle held. A reconstruction may have been missed.", "The remaining notes are on the crystal's structure and ground state.", "r²SCAN can choose the wrong magnetic order, or give one to a crystal that really has none."], "caution": "Some of these results are doubtful; see the notes after them.", "values": {"surface_energy_J_per_m2": 0.81, "ionisation_energy_eV": 5.23, "electron_affinity_eV": 4.02, "gap_at_face_eV": 1.21, "tensile_surface_stress_averaged_over_directions_N_per_m": 0.3, "outer_atoms_move_out_from_slab_middle_A": {"Ag": -0.57}, "moment_within_spheres_of_topmost_atoms_μB": {"Co": 2.44}, "their_moment_within_spheres_in_the_crystal_μB": {"Co": 2.43}}, "structure": {"cell": {"a": 4.202, "c": 20.323}, "sites": [["Ag", "4d", 0, 0.5, 0.25], ["Ba", "4e", 0, 0, 0.4134], ["Co", "2a", 0, 0, 0], ["O", "4c", 0, 0.5, 0], ["Se", "4e", 0, 0, 0.1616]], "relaxed_in": "r²SCAN", "starting_structure": "a measured one from the Crystallography Open Database", "slab": {"atoms": 54, "thickness_A": 30.5, "surface_cell": {"a": 5.94, "b": 5.94, "gamma": 90.0}}}, "ground_state": {"method": "r²SCAN", "program": "dft", "energy_above_hull_meV_per_atom": 62, "magnetic_order": "antiferromagnetic"}, "notes_on_the_results": {"notes": ["A calculation of the band edges in HSE06 failed.", "The crystal itself has a stress across the face that comes to 0.7 N/m, so the surface stress may be off by about as much.", "Another cut of this face gives 0.75 J/m², as the mean of its two sides.", "The remaining notes are on the crystal's structure and ground state.", "Without a U, the gap in r²SCAN of a compound with moments on an open d shell can be several times too narrow."]}, "run_times": {"this_property": ["The learned potential PET-OMat, first guess at the structure, which DFT may not use (18 atoms): 14 s on 4 vCPUs (AMD EPYC).", "The learned potential PET-OMat, screening and relaxations of candidate slabs, 5 runs: from 1.7 min (at most 96 atoms, 1 face) to 6.0 min (at most 96 atoms, 11 faces) on 16 vCPUs (AMD EPYC), summing to 17 min.", "r²SCAN relaxation in a fixed cell, 10 runs (spin-polarised, cell with vacuum): from 57 s (36 atoms, 9 k-points, 6 steps) to 36 min (90 atoms, 6 k-points, 9 steps) on 16 vCPUs (AMD EPYC), summing to 2.0 h.", "r²SCAN single point, 20 runs (spin-polarised): from 35 s (36 atoms, 9 k-points, cell with vacuum) to 42 min (90 atoms, 12 k-points, cell with vacuum) on 16 vCPUs (AMD EPYC), summing to 3.1 h.", "r²SCAN single point, 2 runs (18 atoms, spin-polarised): 3.8 min (48 k-points) and 6.8 min (42 k-points) on 4 vCPUs (AMD EPYC).", "r²SCAN single point with band energies, 5 runs (spin-polarised, cell with vacuum): from 5.3 min (54 atoms, 25 k-points, bands at 28 k-points) to 46 min (90 atoms, 12 k-points, bands at 17 k-points) on 16 vCPUs (AMD EPYC), summing to 2.1 h.", "r²SCAN single point with band energies (18 atoms, 20 k-points, bands at 1 k-point, spin-polarised): 33 s on 4 vCPUs (AMD EPYC).", "HSE06 single point with band energies (18 atoms, 20 k-points, bands at 1 k-point, spin-polarised): 70 s on 16 vCPUs (AMD EPYC).", "HSE06 single point, out of memory (72 atoms, 4 k-points, spin-polarised, cell with vacuum): 12 s on 16 vCPUs (AMD EPYC).", "HSE06 single point (36 atoms, 9 k-points, spin-polarised, cell with vacuum): 1.7 h on 16 vCPUs (AMD EPYC).", "HSE06 single point, with its SCF unconverged, 2 runs (36 atoms, 9 k-points, spin-polarised, cell with vacuum): 10 to 17 min each on 16 vCPUs (AMD EPYC).", "HSE06 single point, with its SCF unconverged, 2 runs (54 atoms, 4 k-points, spin-polarised, cell with vacuum): 18 to 32 min each on 32 vCPUs (AMD EPYC).", "HSE06 single point, unfinished (54 atoms, 4 k-points, spin-polarised, cell with vacuum): 5.0 h on 32 vCPUs (AMD EPYC).", "Together these used 343 vCPU-hours.", "These runs were for 5 cuts of its faces together."]}}